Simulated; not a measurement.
{"subject": "A step of wet etching: the Si–O bond of Si(OSiH₃)₂(CH₃)–OSiH₃, attacked in water by H₂F₃⁻, with 3 further water molecules", "context": "The cluster is a free molecule that stands for one site of a low-k organosilicate, with no lattice to hold it. The etchant is met in concentrated HF. Clusters and etchants are crossed systematically, so this needn't be a workable etch, and one step's rate isn't a film's etch rate.", "cluster_smiles": "C[Si:1](O[SiH3])(O[SiH3])[O:2][SiH3]", "etchant_smiles": "[F-:3].F.F", "numbered_atoms": "1 is the centre, 2 leaves it, and 3 or an atom like it attacks. Protons on N, O, S and halogens are free to move, so the names are of the starting forms.", "total_charge": -1, "method": {"search": "A learned potential (OrbMol-v2), with a correction for the solvent that we fitted to DFT, searched at random for the complexes, intermediates and saddles, with protons passing directly or by way of the other molecules. It kept only paths on which the named etchant breaks the named bond, though a water may bind the centre too, and which leave the cluster's other bonds whole. So an attack by another of the molecules, on another bond or on a capping group may be faster. Most of that search ran on a quicker network that we taught to copy the potential, which then refined the lowest. All structures are closed shells, so no path by way of radicals, or of the solid's own electrons and holes, was searched.", "structures_and_vibrations": "B3LYP-D4 in PySCF, in a C-PCM continuum of water with SMD's radii (but at least 2 Å for metals), then converged the lowest candidates, followed each saddle downhill to both its ends by relaxations in short steps, and gave the vibrations, by differences of its forces. Its basis is def2-SVP on H to F, and def2-TZVP on heavier atoms without the main groups' f functions, with diffuse functions on N, chalcogens and halogens. Every structure, vibration and energy here is from DFT or beyond. ", "energies": "Final energies are single points by PySCF, in the def2-TZVPD basis with density fitting, in SMD's continuum of water at 25 °C, with SMD18's radii for Br and I and at least 2 Å for each metal. Elements past Kr have def2's scalar-relativistic core potentials, and there is no other relativity, no spin–orbit coupling and no counterpoise correction. The second continuum is C-PCM, with 1.2 times the van der Waals radii (1.32 Å for H, and at least 2.4 Å for metals) and no surface tensions. The values in a vacuum are on the same structures. There most ions with two or more negative charges don't bind their last electrons, which only the basis holds in. CCSD(T) is a composite estimate of its basis limit in a vacuum, with ωB97M-V's solvation energy added: Hartree–Fock in quadruple zeta, MP2's correlation extrapolated from triple and quadruple zeta (both by PySCF), and Psi4's DLPNO-CCSD(T) less its local MP2 in triple zeta, with its normal cut-offs, but for a tight one on pairs and looser ones on triples. The bases are jun-cc-pV(n+d)Z for H, B to F and Al to Cl, cc-pwCVnZ for the d block, and aug-cc-pwCVnZ less its highest diffuse shell for the heavier p block, with core potentials from Cu on. The d block's outer cores and the heavier p block's d shells are correlated, and other cores are frozen. On 14 small reactions of ours, the local approximation was 0.014 eV (0.6% of their mean size) from canonical CCSD(T) on average, and at most 0.04 eV (3%), and bound every complex a little too weakly.", "charges_and_bond_orders": "Charges, Wiberg's bond orders (both in intrinsic atomic orbitals) and frontier levels are ωB97M-V's in SMD. Atoms are numbered by their lines in that point's own structure, and angles are in degrees.", "free_energies": "A free energy adds to each method's energy the zero-point and thermal terms of a rigid rotor and harmonic oscillator, with Grimme's free-rotor entropy for soft modes, at 1 mol/L. Each state is the lowest arrangement that was found for it, with no symmetry number or entropy of conformers, so values are for one bond. Changes of conformer and of hydrogen bonds, the moves of protons away from an intermediate's centre or within the reactants' and products' complexes, and a metal's uptake of water are all taken to be fast.", "barriers_and_rates": "The barrier is the largest rise in free energy along the path, from the separate reactants, their complex, or any intermediate that is reached before that rise's top. B3LYP-D4, with estimated thermal terms, judges which minima off the path are so reached. But where such a minimum seemed deep enough to raise the barrier, and its way in lay within about 30 kJ/mol of that top, ωB97M-V at 25 °C settles it for all methods. Every method's barrier is along the path that is lowest by ωB97M-V, which needn't be its own lowest. Rates are Eyring's, with no tunnelling or recrossing. The continuum is that of pure water at 25 °C at every temperature, which is a rough stand-in for a hot or concentrated bath, and its own entropy is counted in the energy. Bringing molecules together costs a gas's entropy here, so a barrier from the separate reactants probably grows too fast with temperature, by roughly 15 kJ/mol in 100 K, and these rates give no reliable activation energy."}, "known_errors": "These calculations missed their check against measurements, in every method. On 31 measured rates of molecules in water, ωB97M-V's barriers are 13 kJ/mol (17%) off on average, which is over a hundredfold in rate. It orders 49 of 53 clearly different pairs of molecules' rates rightly, but its differences are about as far off as the measured ones are large. Against 19 etch rates of Si, Ge and their compounds, each taken as one site's barrier, it's 27 kJ/mol (30%) off, and orders only 16 of 21 clear pairs rightly, so it doesn't predict selectivities. Its 22 activation energies are 30 kJ/mol (51%) too low on average. No molecule tested an oxidation, fluoride's attack on Si, or any bond of Si or Ge but Si–O, and nothing tested HfO₂, ZrO₂, a low-k film or any III–V compound but AlN. For Si–O bonds, ωB97M-V's barriers are 13 kJ/mol (19%) too high on average for four methylsiloxanes with H₃O⁺ and OH⁻, but 30 (30%) too low against six etch rates of silica. In our own tests, three new searches in place of the one, with an earlier and less thorough way of following them up, moved 102 barriers by 4 kJ/mol (6%) on average, 13 of them by over 10, and by at most 26. Converging and vibrating the structures again in a triple-zeta basis on every atom moved 21 smaller cases' barriers by 1.2 kJ/mol (1.4%) on average, and by at most 4. The forces leave out the grid's response. Adding it, on a finer grid, moved 34 structures' free energies by 0.3 kJ/mol on average (0.4% of a typical barrier), and by at most 3.", "separate_reactants": {"about": "The zero of every level is the cluster alone at 1 mol/L, and the etchant together with its waters at 1 mol/L, each in the continuum.", "cluster": {"centre": "Si2", "centre's_charge": 1.84, "centre's_neighbours": [{"atoms": "Si2–O7", "group": "O(Si), which leaves", "length_ang": 1.637, "bond_order": 0.72, "charge": -1.01, "hydrogen_bonds_accepted": 0}, {"atoms": "Si2–C1", "group": "CH₃", "length_ang": 1.834, "bond_order": 0.82, "charge": -0.93, "angle_from_the_leaving_atom": 111}, {"atoms": "Si2–O3", "group": "O(Si)", "length_ang": 1.637, "bond_order": 0.72, "charge": -1.01, "hydrogen_bonds_accepted": 0, "angle_from_the_leaving_atom": 108}, {"atoms": "Si2–O5", "group": "O(Si)", "length_ang": 1.637, "bond_order": 0.72, "charge": -1.01, "hydrogen_bonds_accepted": 0, "angle_from_the_leaving_atom": 108}], "highest_filled_eV": -10.901, "lowest_empty_eV": 0.839}, "etchant_with_its_waters": {"molecules": "HF₂⁻ + HF + 3 H₂O", "highest_filled_eV": -11.493}}, "mechanism": "associative: the centre takes a new group, and the bond breaks afterwards", "lowest_path_found": [{"point": "the reactants' complex", "molecules": "Si₄CH₁₂O₃ + HF₂⁻ + HF + 3 H₂O", "free_energy_at_25_C_kJ_per_mol": {"ωB97M-V": 34.2, "PBE0-D3(BJ)": 34.7, "r²SCAN-D4": 31.3, "LC-ωPBE-D3(BJ)": 36.6, "ωB97M-V in C-PCM": 43.8}, "energy_without_thermal_terms_by_ωB97M-V_kJ_per_mol": -29.0, "centre": "Si2", "centre's_charge": 1.83, "centre's_neighbours": [{"atoms": "Si2–O7", "group": "O(Si), which leaves", "length_ang": 1.641, "bond_order": 0.72, "charge": -1.0, "hydrogen_bonds_accepted": 1}, {"atoms": "Si2–C1", "group": "CH₃", "length_ang": 1.831, "bond_order": 0.83, "charge": -0.93, "angle_from_the_leaving_atom": 111}, {"atoms": "Si2–O3", "group": "O(Si)", "length_ang": 1.653, "bond_order": 0.69, "charge": -1.0, "hydrogen_bonds_accepted": 1, "angle_from_the_leaving_atom": 107}, {"atoms": "Si2–O5", "group": "O(Si)", "length_ang": 1.629, "bond_order": 0.74, "charge": -1.0, "hydrogen_bonds_accepted": 0, "angle_from_the_leaving_atom": 109}]}, {"point": "saddle 1", "what": "Between the two ends of its descents, Si2–F9 forms.", "unstable_mode_per_cm": "110i", "that_mode_mostly_changes": ["Si2–F9"], "free_energy_at_25_C_kJ_per_mol": {"ωB97M-V": 65.4, "PBE0-D3(BJ)": 76.1, "r²SCAN-D4": 59.1, "LC-ωPBE-D3(BJ)": 78.1, "ωB97M-V in C-PCM": 74.9}, "energy_without_thermal_terms_by_ωB97M-V_kJ_per_mol": -15.6, "centre": "Si2", "centre's_charge": 1.79, "centre's_neighbours": [{"atoms": "Si2–O7", "group": "O(Si), which leaves", "length_ang": 1.653, "bond_order": 0.71, "charge": -1.0, "hydrogen_bonds_accepted": 0}, {"atoms": "Si2–C1", "group": "CH₃", "length_ang": 1.853, "bond_order": 0.81, "charge": -0.91, "angle_from_the_leaving_atom": 121}, {"atoms": "Si2–O3", "group": "O(Si)", "length_ang": 1.673, "bond_order": 0.67, "charge": -0.99, "hydrogen_bonds_accepted": 1, "angle_from_the_leaving_atom": 116}, {"atoms": "Si2–O5", "group": "O(Si)", "length_ang": 1.699, "bond_order": 0.62, "charge": -1.03, "hydrogen_bonds_accepted": 0, "angle_from_the_leaving_atom": 97}, {"atoms": "Si2–F9", "group": "F", "length_ang": 2.204, "bond_order": 0.2, "charge": -0.63, "hydrogen_bonds_accepted": 2, "angle_from_the_leaving_atom": 79}]}, {"point": "intermediate 1", "what": "an adduct", "molecules": "Si₄CH₁₂O₃F⁻ + 2 HF + 3 H₂O", "free_energy_at_25_C_kJ_per_mol": {"ωB97M-V": 53.7, "PBE0-D3(BJ)": 61.6, "r²SCAN-D4": 46.9, "LC-ωPBE-D3(BJ)": 64.2, "ωB97M-V in C-PCM": 63.1}, "energy_without_thermal_terms_by_ωB97M-V_kJ_per_mol": -23.9, "centre": "Si2", "centre's_charge": 1.8, "centre's_neighbours": [{"atoms": "Si2–O7", "group": "O(Si), which leaves", "length_ang": 1.681, "bond_order": 0.67, "charge": -1.0, "hydrogen_bonds_accepted": 0}, {"atoms": "Si2–C1", "group": "CH₃", "length_ang": 1.87, "bond_order": 0.78, "charge": -0.92, "angle_from_the_leaving_atom": 122}, {"atoms": "Si2–O3", "group": "O(Si)", "length_ang": 1.7, "bond_order": 0.64, "charge": -0.98, "hydrogen_bonds_accepted": 1, "angle_from_the_leaving_atom": 118}, {"atoms": "Si2–O5", "group": "O(Si)", "length_ang": 1.757, "bond_order": 0.54, "charge": -1.03, "hydrogen_bonds_accepted": 0, "angle_from_the_leaving_atom": 91}, {"atoms": "Si2–F9", "group": "F", "length_ang": 1.826, "bond_order": 0.39, "charge": -0.61, "hydrogen_bonds_accepted": 1, "angle_from_the_leaving_atom": 87}]}, {"point": "saddle 2", "what": "Between the two ends of its descents, Si2–O7 breaks, H27 moves from F10 to F9 and H34 moves from O14 to O7.", "unstable_mode_per_cm": "543i", "that_mode_mostly_changes": ["O7–H34", "O14–H34"], "free_energy_at_25_C_kJ_per_mol": {"ωB97M-V": 60.0, "PBE0-D3(BJ)": 65.1, "r²SCAN-D4": 52.1, "LC-ωPBE-D3(BJ)": 65.6, "ωB97M-V in C-PCM": 68.2}, "energy_without_thermal_terms_by_ωB97M-V_kJ_per_mol": -11.9, "centre": "Si2", "centre's_charge": 1.8, "centre's_neighbours": [{"atoms": "Si2–O7", "group": "O(Si), which leaves", "length_ang": 1.907, "bond_order": 0.39, "charge": -0.93, "hydrogen_bonds_accepted": 1}, {"atoms": "Si2–C1", "group": "CH₃", "length_ang": 1.862, "bond_order": 0.8, "charge": -0.91, "angle_from_the_leaving_atom": 92}, {"atoms": "Si2–O3", "group": "O(Si)", "length_ang": 1.679, "bond_order": 0.66, "charge": -0.99, "hydrogen_bonds_accepted": 1, "angle_from_the_leaving_atom": 89}, {"atoms": "Si2–O5", "group": "O(Si)", "length_ang": 1.672, "bond_order": 0.68, "charge": -0.99, "hydrogen_bonds_accepted": 0, "angle_from_the_leaving_atom": 85}, {"atoms": "Si2–F11", "group": "F", "length_ang": 1.734, "bond_order": 0.48, "charge": -0.65, "hydrogen_bonds_accepted": 0, "angle_from_the_leaving_atom": 175}], "other_changing_bonds": [{"atoms": "O7–H34", "length_ang": 1.222, "bond_order": 0.4}, {"atoms": "F9–H27", "length_ang": 1.198, "bond_order": 0.36}, {"atoms": "F10–H27", "length_ang": 1.093, "bond_order": 0.46}, {"atoms": "O14–H34", "length_ang": 1.191, "bond_order": 0.44}]}, {"point": "the products' complex", "molecules": "Si₃CH₉O₂F + SiH₄O + HF₂⁻ + 3 H₂O", "free_energy_at_25_C_kJ_per_mol": {"ωB97M-V": 24.2, "PBE0-D3(BJ)": 31.9, "r²SCAN-D4": 23.8, "LC-ωPBE-D3(BJ)": 33.6, "ωB97M-V in C-PCM": 38.1}, "energy_without_thermal_terms_by_ωB97M-V_kJ_per_mol": -43.6, "centre": "Si2", "centre's_charge": 1.89, "centre's_neighbours": [{"atoms": "Si2–O7", "group": "OH(Si), which leaves", "length_ang": 3.489, "bond_order": 0, "charge": -0.91, "hydrogen_bonds_accepted": 1}, {"atoms": "Si2–C1", "group": "CH₃", "length_ang": 1.828, "bond_order": 0.83, "charge": -0.94}, {"atoms": "Si2–O3", "group": "O(Si)", "length_ang": 1.632, "bond_order": 0.73, "charge": -1.0, "hydrogen_bonds_accepted": 1}, {"atoms": "Si2–O5", "group": "O(Si)", "length_ang": 1.62, "bond_order": 0.75, "charge": -1.01, "hydrogen_bonds_accepted": 0}, {"atoms": "Si2–F11", "group": "F", "length_ang": 1.626, "bond_order": 0.62, "charge": -0.59, "hydrogen_bonds_accepted": 0}]}], "barrier": {"at_25_C_kJ_per_mol": {"ωB97M-V": 65.4, "PBE0-D3(BJ)": 76.1, "r²SCAN-D4": 59.1, "LC-ωPBE-D3(BJ)": 78.1, "ωB97M-V in C-PCM": 74.9}, "range_over_the_methods_kJ_per_mol": 19.0, "that_range_as_percent_of_ωB97M-V's_barrier": 29, "by_ωB97M-V_it_runs": "from the separate reactants to saddle 1", "its_parts_by_ωB97M-V_kJ_per_mol": {"energy_in_a_vacuum": -85.3, "the_continuum": 69.7, "zero_point_energy": 15.4, "thermal_enthalpy": -5.0, "minus_T_times_entropy": 70.7}, "the_same_rise_by_the_structures'_B3LYP-D4_kJ_per_mol": 85.2}, "rates": [{"celsius": 25, "barrier_by_ωB97M-V_kJ_per_mol": 65.4, "log10_of_the_rate_per_second_with_1_mol_per_L_of_etchant": {"ωB97M-V": 1.3, "PBE0-D3(BJ)": -0.5, "r²SCAN-D4": 2.4, "LC-ωPBE-D3(BJ)": -0.9, "ωB97M-V in C-PCM": -0.3}, "log10_of_the_dilute_rate_constant_from_the_separate_reactants_by_ωB97M-V_L_per_mol_s": 1.3}, {"celsius": 80, "barrier_by_ωB97M-V_kJ_per_mol": 77.8, "log10_of_the_rate_per_second_with_1_mol_per_L_of_etchant": {"ωB97M-V": 1.4, "PBE0-D3(BJ)": -0.2, "r²SCAN-D4": 2.3, "LC-ωPBE-D3(BJ)": -0.5, "ωB97M-V in C-PCM": 0.0}}], "net_reaction": {"about": "That bond's reaction with the neutral reagent, between separate molecules in the continuum with no explicit water, each at 1 mol/L but for water, which is pure. Against eight measured equilibria, ωB97M-V's net reactions are 28 kJ/mol (109%) too favourable for the four in which HF replaces a borate's OH, and 6 (47%) off on average for the rest. Against the NBS tables (Wagman et al., J. Phys. Chem. Ref. Data 11, Suppl. 2, 1982), ωB97M-V in SMD hydrates a lone HF 14 kJ/mol (43%) too weakly, and a water 4 kJ/mol (16%) too strongly, which by itself makes the side with HF too high.", "smiles": "C[Si](O[SiH3])(O[SiH3])O[SiH3] + F >> C[Si](F)(O[SiH3])O[SiH3] + O[SiH3]", "free_energy_at_25_C_kJ_per_mol": {"ωB97M-V": -31.0, "PBE0-D3(BJ)": -27.9, "r²SCAN-D4": -33.5, "LC-ωPBE-D3(BJ)": -26.1, "CCSD(T)": -29.7, "ωB97M-V in C-PCM": -27.6}, "energy_without_thermal_terms_by_ωB97M-V_kJ_per_mol": -24.2}, "starts_in_the_search": 9548, "series": ["Si(OSiH₃)₂R–OSiH₃, in which what changes is the group R on the centre", "Si–OSiH₃, with OSiH₃ or CH₃ on the centre, in which what changes is the number of CH₃ groups on the centre", "Si(OSiH₃)₂(CH₃)–OSiH₃ with each etchant"], "structures_ang": {"the separate cluster": ["C -0.436 2.514 -1.015", "Si -0.142 0.832 -0.345", "O -1.552 0.116 0.077", "Si -2.288 -0.923 1.121", "O 0.814 0.897 0.982", "Si 1.932 0.108 1.898", "O 0.594 -0.116 -1.459", "Si 0.783 -1.652 -2.021", "H 0.515 2.979 -1.320", "H -0.908 3.155 -0.255", "H -1.099 2.469 -1.893", "H -1.984 -0.538 2.520", "H -1.806 -2.304 0.877", "H -3.748 -0.852 0.884", "H 2.375 1.025 2.972", "H 1.325 -1.108 2.493", "H 3.090 -0.284 1.059", "H -0.543 -2.267 -2.273", "H 1.557 -1.586 -3.281", "H 1.519 -2.465 -1.022"], "the reactants' complex": ["C -0.962 -1.728 -0.277", "Si 0.676 -0.910 -0.261", "O 1.146 -0.566 1.285", "Si 2.508 -0.831 2.204", "O 1.841 -1.854 -0.899", "Si 3.042 -2.081 -2.002", "O 0.628 0.512 -1.078", "Si 1.421 1.970 -1.124", "F -1.278 2.781 0.790", "F -2.957 -0.314 2.702", "F -4.296 -0.199 0.851", "O -3.261 1.690 -0.801", "O -1.726 0.664 -2.857", "O -0.818 1.101 2.429", "H -0.924 -2.662 0.305", "H -1.265 -1.970 -1.307", "H -1.726 -1.072 0.166", "H 3.695 -0.295 1.498", "H 2.304 -0.121 3.484", "H 2.677 -2.283 2.439", "H 4.351 -1.995 -1.313", "H 2.880 -3.424 -2.605", "H 2.962 -1.040 -3.054", "H 1.759 2.406 0.249", "H 0.536 2.946 -1.791", "H 2.670 1.807 -1.906", "H -1.633 0.532 2.544", "H -3.652 -0.262 1.744", "H -3.650 0.996 -0.223", "H -2.577 2.117 -0.245", "H -2.313 1.006 -2.140", "H -0.876 0.530 -2.402", "H -0.115 0.504 2.096", "H -1.067 2.046 1.498"], "saddle 1": ["C 0.561 -1.734 -1.242", "Si -0.600 -0.303 -1.058", "O 0.098 1.204 -0.853", "Si -0.195 2.602 -1.701", "O -1.139 -0.061 -2.651", "Si -2.584 -0.157 -3.414", "O -2.092 -0.505 -0.376", "Si -2.658 -0.785 1.148", "F -0.050 -0.504 1.067", "F 2.012 -0.855 4.230", "F 3.827 -0.359 0.678", "O 2.359 1.525 0.687", "O 0.734 1.285 2.843", "O 1.934 -1.804 2.029", "H 1.570 -1.462 -0.899", "H 0.622 -2.055 -2.292", "H 0.224 -2.586 -0.633", "H -1.650 2.851 -1.822", "H 0.420 2.556 -3.048", "H 0.429 3.694 -0.919", "H -3.173 -1.517 -3.296", "H -3.561 0.826 -2.882", "H -2.357 0.136 -4.851", "H -4.132 -0.908 0.977", "H -2.180 -2.061 1.728", "H -2.423 0.344 2.077", "H 1.996 -1.290 3.283", "H 3.189 0.476 0.668", "H 1.916 1.545 1.577", "H 1.602 1.339 0.079", "H 1.160 0.704 3.501", "H 0.301 0.649 2.218", "H 1.137 -1.360 1.608", "H 2.700 -1.432 1.539"], "intermediate 1": ["C 0.539 -2.039 -1.483", "Si -0.362 -0.446 -1.101", "O 0.521 0.996 -0.924", "Si 0.784 2.150 -2.087", "O -0.751 -0.027 -2.762", "Si -2.164 0.172 -3.546", "O -1.988 -0.435 -0.672", "Si -2.789 -0.629 0.748", "F -0.008 -0.729 0.667", "F 1.118 -1.236 4.259", "F 3.605 0.391 1.654", "O 1.668 1.720 1.402", "O 0.083 1.199 3.518", "O 1.961 -1.687 2.073", "H 0.061 -2.877 -0.949", "H 1.577 -1.984 -1.117", "H 0.560 -2.276 -2.556", "H -0.464 2.806 -2.542", "H 1.542 1.629 -3.247", "H 1.620 3.180 -1.417", "H -1.857 0.519 -4.960", "H -2.990 -1.066 -3.555", "H -2.997 1.272 -2.989", "H -4.236 -0.508 0.437", "H -2.556 -1.965 1.352", "H -2.445 0.421 1.741", "H 1.505 -1.457 3.306", "H 2.724 1.020 1.537", "H 1.065 1.532 2.175", "H 1.193 1.397 0.589", "H 0.386 0.329 3.859", "H -0.818 1.039 3.196", "H 1.228 -1.382 1.475", "H 2.683 -1.031 1.922"], "saddle 2": ["C -0.527 2.311 -0.377", "Si 0.409 1.107 0.692", "O 1.213 -0.174 -0.036", "Si 1.776 -1.628 0.498", "O 0.388 1.143 2.364", "Si 1.331 1.786 3.547", "O -1.119 -0.019 0.879", "Si -1.821 -0.437 2.323", "F -0.651 -3.088 -1.813", "F 0.923 -2.600 -3.406", "F 1.842 2.084 0.665", "O -1.363 0.587 -3.206", "O 1.281 0.037 -2.865", "O -1.958 -0.997 -1.161", "H -0.713 3.222 0.217", "H -1.493 1.935 -0.734", "H 0.084 2.612 -1.242", "H 0.678 -2.483 1.007", "H 2.754 -1.416 1.595", "H 2.446 -2.294 -0.640", "H 1.380 3.267 3.460", "H 2.711 1.245 3.496", "H 0.712 1.403 4.840", "H -0.918 -1.215 3.202", "H -2.970 -1.310 1.960", "H -2.349 0.739 3.052", "H 0.175 -2.844 -2.646", "H -1.444 -1.835 -1.381", "H -0.379 0.454 -3.156", "H -1.631 0.184 -4.046", "H 1.238 -0.913 -3.113", "H 1.323 0.023 -1.886", "H -1.793 -0.373 -1.931", "H -1.537 -0.514 -0.157"], "the products' complex": ["C 2.207 -0.592 0.264", "Si 1.584 1.088 0.627", "O 0.623 1.652 -0.566", "Si -0.601 2.720 -0.911", "O 0.849 1.225 2.064", "Si 0.535 2.059 3.452", "O -1.321 -0.843 0.552", "Si -2.336 -0.062 1.584", "F -0.297 -3.469 -2.208", "F 1.593 -2.428 -2.993", "F 2.847 2.111 0.681", "O -0.356 -3.491 0.521", "O 0.664 0.137 -3.081", "O -1.632 -1.103 -2.056", "H 1.371 -1.302 0.187", "H 2.885 -0.930 1.063", "H 2.759 -0.596 -0.689", "H -0.184 3.517 -2.087", "H -0.832 3.605 0.252", "H -1.827 1.957 -1.229", "H 1.813 2.486 4.071", "H -0.195 1.157 4.368", "H -0.291 3.249 3.145", "H -2.031 -0.557 2.946", "H -3.758 -0.343 1.255", "H -2.141 1.410 1.555", "H 0.713 -2.938 -2.624", "H -1.280 -2.019 -2.135", "H -0.306 -3.556 -0.458", "H -0.679 -2.577 0.667", "H 1.111 -0.737 -3.051", "H 0.919 0.585 -2.256", "H -0.924 -0.559 -2.471", "H -1.480 -0.856 -0.439"]}, "run_times": ["search by a learned potential (OrbMol-v2) plus a model of solvation (34 atoms): 1,053 s on 32 vCPUs (AMD EPYC).", "convergence of saddles, with the descents to their ends, by B3LYP-D4 in C-PCM water, in PySCF, 2 runs (34 atoms): 879 to 1,231 s each on 16 vCPUs (AMD EPYC).", "relaxation of the lowest candidates by B3LYP-D4 in C-PCM water, in PySCF, 4 runs (34 atoms): 475 to 1,260 s each on 16 vCPUs (AMD EPYC).", "vibrations by B3LYP-D4 in C-PCM water, in PySCF, 6 runs (34 atoms): 958 to 1,446 s each on 32 vCPUs (AMD EPYC).", "def2-TZVPD single points in PySCF, in four functionals in SMD water, and in ωB97M-V also in C-PCM and a vacuum, 6 runs (34 atoms): 901 to 1,151 s each on 8 vCPUs (AMD EPYC).", "search by a learned potential (OrbMol-v2) plus a model of solvation, 4 runs (14 to 20 atoms): 174 to 416 s each on 16 vCPUs (AMD EPYC).", "relaxation of the lowest candidates by B3LYP-D4 in C-PCM water, in PySCF (20 atoms): 205 s on 8 vCPUs (AMD EPYC).", "vibrations by B3LYP-D4 in C-PCM water, in PySCF, 2 runs (16 to 20 atoms): 168 to 328 s each on 16 vCPUs (AMD EPYC).", "relaxation of the lowest candidates by B3LYP-D4 in C-PCM water, in PySCF, 8 runs (2 to 16 atoms): 12 to 230 s each on 4 vCPUs (AMD EPYC).", "vibrations by B3LYP-D4 in C-PCM water, in PySCF, 4 runs (2 to 14 atoms): 7 to 282 s each on 4 vCPUs (AMD EPYC).", "def2-TZVPD single points in PySCF, in four functionals in SMD water, and in ωB97M-V also in C-PCM and a vacuum, 6 runs (2 to 20 atoms): 11 to 327 s each on 4 vCPUs (AMD EPYC).", "search by a learned potential (OrbMol-v2) plus a model of solvation, 2 runs (2 to 6 atoms): 11 to 18 s each on 4 vCPUs (AMD EPYC)."]}